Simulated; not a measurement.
{"formula": "MgCrO4·11H2O", "space_group": "P-1", "property": "spin–orbit splittings at the band edges", "method": {"name": "r²SCAN with spin–orbit coupling", "program": "dft", "known_error": "In our tests on 11 semiconductors with no atom heavier than tellurium, r²SCAN's split-off energies were typically 5% under the measured ones (in Carrier and Wei, arXiv:cond-mat/0403409), while its gaps are usually too narrow, and its spin splittings have had only one test against measurement (Sakano et al., arXiv:1205.3005)."}, "notes": ["The bands, and so the gap, were made self-consistent with spin–orbit coupling, with no atom moved.", "The crystal has an inversion, which with time reversal keeps every level twofold, so no band's spins are split.", "Coordinates of k are in the reciprocal axes of the conventional cell.", "The remaining notes are on the crystal's structure and ground state.", "In a chromate or an alkali metal's vanadate, the gap in r²SCAN+rVV10 can be too wide, as four were by 15 to 23% in our tests."], "values": {"r²SCAN_gap_without_the_coupling_eV": 3.45, "r²SCAN_gap_with_the_coupling_eV": 3.45, "valence_top_at": "zone-boundary point k = (0.5, 0.5, 0.5)", "conduction_bottom_at": "zone-boundary point k = (0.5, 0.5, 0.5)", "valence_spin_splitting_meV": 0, "valence_spin_splitting_coefficient_α_eV_Å": 0, "conduction_spin_splitting_meV": 0, "conduction_spin_splitting_coefficient_α_eV_Å": 0}, "structure": {"cell": {"a": 6.684, "b": 6.772, "c": 17.259, "alpha": 89.45, "beta": 89.57, "gamma": 63.06}, "sites": [["Mg", "1a", 0, 0, 0], ["Mg", "1b", 0, 0, 0.5], ["Cr", "2i", 0.4106, 0.3263, 0.2039], ["O", "2i", 0.0096, 0.0782, 0.7559], ["O", "2i", 0.0186, 0.267, 0.9501], ["O", "2i", 0.0444, 0.1087, 0.1067], ["O", "2i", 0.1401, 0.8967, 0.3924], ["O", "2i", 0.1559, 0.5561, 0.6828], ["O", "2i", 0.2176, 0.1307, 0.5137], ["O", "2i", 0.2114, 0.4697, 0.267], ["O", "2i", 0.2369, 0.701, 0.5466], ["O", "2i", 0.3042, 0.3445, 0.1177], ["O", "2i", 0.3298, 0.3963, 0.4226], ["O", "2i", 0.3443, 0.8214, 0.994], ["O", "2i", 0.3923, 0.2452, 0.8811], ["O", "2i", 0.404, 0.5804, 0.7987], ["O", "2i", 0.4469, 0.1479, 0.6375], ["O", "2i", 0.4632, 0.937, 0.7696], ["H", "2i", 0.0154, 0.5615, 0.7031], ["H", "2i", 0.0411, 0.0428, 0.157], ["H", "2i", 0.0623, 0.7595, 0.2437], ["H", "2i", 0.0673, 0.9251, 0.3416], ["H", "2i", 0.1081, 0.597, 0.0671], ["H", "2i", 0.1256, 0.1961, 0.1115], ["H", "2i", 0.1527, 0.2659, 0.926], ["H", "2i", 0.1709, 0.031, 0.7614], ["H", "2i", 0.1885, 0.6557, 0.5948], ["H", "2i", 0.2551, 0.2156, 0.4751], ["H", "2i", 0.2596, 0.5326, 0.4525], ["H", "2i", 0.2313, 0.5857, 0.7267], ["H", "2i", 0.2855, 0.438, 0.3685], ["H", "2i", 0.3063, 0.1224, 0.56], ["H", "2i", 0.2929, 0.879, 0.3825], ["H", "2i", 0.341, 0.2977, 0.6555], ["H", "2i", 0.3892, 0.3753, 0.8544], ["H", "2i", 0.3904, 0.6787, 0.5575], ["H", "2i", 0.4337, 0.8088, 0.0405], ["H", "2i", 0.4338, 0.1307, 0.8414], ["H", "2i", 0.4516, 0.7585, 0.9521], ["H", "2i", 0.4654, 0.0521, 0.6829]], "relaxed_in": "r²SCAN+rVV10", "starting_structure": "a measured one from the Crystallography Open Database"}, "ground_state": {"method": "r²SCAN+rVV10", "program": "dft", "energy_above_hull_meV_per_atom": 3, "magnetic_order": "none"}, "notes_on_the_results": {"notes": ["Without the coupling, neither edge is a threefold level that lies clear of the other bands, so no split-off energy is given."]}, "run_times": {"this_property": ["r²SCAN single point, 2 runs (78 atoms): 5 s (16 k-points) and 62 s (72 k-points) on 16 vCPUs.", "r²SCAN single point with band energies, 2 runs (78 atoms, 16 k-points): 14 s (bands at 55 k-points) and 19 s (bands at 7 k-points) on 16 vCPUs.", "r²SCAN+SOC single point with band energies (78 atoms, 16 k-points, with a search for the band edges over many further k-points): 19 s on 16 vCPUs (AMD EPYC).", "Together these used 32 vCPU-minutes."]}}